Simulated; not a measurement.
{"formula": "Li2PaUO6", "space_group": "R-3", "property": "orbital make-up of the electronic states", "method": {"name": "r²SCAN, with Löwdin's projections of the states", "program": "our DFT code", "known_error": "In our tests on 61 crystals, our DFT code and VASP agreed within 0.05 eV on a centre and 1 point on a share nine times in ten, but another choice of orbitals often changes a share by 10 to 60% of itself, and typically moves a centre by 0.1 eV, or by 0.3 for an early metal's d and 0.7 for a metal's p."}, "notes": ["Our DFT code projects the states on free atoms' orbitals, made orthogonal by Löwdin's method, and our own script averages over energy, so counts and shares are approximate.", "A shell's centre is the mean energy of the middle 80% of its filled states, over all its element's atoms, and its marks are the means around their 10% and 90% points. Its count includes its share of the bonds, so a formally empty shell has one too.", "What a shell has below the lowest energy that is counted, as in the 2s bands of N, O and F, is left out, so its count can be short.", "Energies are from the valence-band top, and states are counted down to −12 eV. A shell may have gaps between its marks, so its centre is a mean and needn't be a level. Weight in a distant band can pull a mark far out, and the centre too.", "In reality the 5f states of Pa and U are much changed by spin–orbit coupling and by correlation, which are left out, so their figures are only a rough guide.", "The shares of the highest filled and the lowest empty state are means over any states that are degenerate with them. Those within 0.3 eV can differ, since a flatter band nearby can outweigh that state.", "The rest of the states lies in shells that aren't named, such as most elements' outer s, or in no orbital, as between the atoms. Most metals' empty p shells aren't projected on, so their neighbours' counts and shares take in part of that weight.", "The d shells of Pa and U are wide enough to take in part of the neighbours' states, so their weight in the filled states can be too high.", "The remaining notes are on the crystal's structure and ground state.", "Few compounds of Pa have been made, so a missing competing phase is likelier than usual.", "A partly filled 5f shell has several states in r²SCAN, and a calculation can end in one that is up to 0.1 eV per atom above the lowest, with another gap and another ranking of the magnetic orders.", "The ground state's moments on uranium are the spins alone, without the orbital moments that spin–orbit coupling brings. The real moments on uranium, and their order, may be quite different, or they may vanish.", "r²SCAN puts the filled 5f levels of uranium too high and the empty ones too low, so the real gap may be much wider than r²SCAN's, as it was by 1.5 to 2 eV in our tests of three dioxides.", "With spin–orbit coupling a gap in r²SCAN is usually too narrow, so it needn't be nearer the real one than the gap without.", "r²SCAN can choose the wrong magnetic order, or give one to a crystal that really has none."], "caution": "The crystal's structure or ground state is in some doubt; see the notes after the results.", "structure": {"cell": {"a": 5.429, "c": 15.277}, "sites": [["Li", "6c", 0, 0, 0.2273], ["Pa", "3a", 0, 0, 0], ["U", "3b", 0, 0, 0.5], ["O", "18f", 0.0045, 0.3554, 0.7533]], "relaxed_in": "r²SCAN", "starting_structure": "a calculated one from the Alexandria database"}, "values": {"filled_shells": {"Pa 6d": {"electrons_per_atom": 1.6, "centre_eV": -4.7, "lower_mark_eV": -5.5, "upper_mark_eV": -3.2}, "Pa 5f": {"electrons_per_atom": 1.5, "centre_eV": -3.42, "lower_mark_eV": -4.6, "upper_mark_eV": -2.3}, "U 6d": {"electrons_per_atom": 1.6, "centre_eV": -4.73, "lower_mark_eV": -5.5, "upper_mark_eV": -3.3}, "U 5f": {"electrons_per_atom": 2.6, "centre_eV": -2.06, "lower_mark_eV": -4.3, "upper_mark_eV": 0.0}, "O 2p": {"electrons_per_atom": 4.7, "centre_eV": -3.66, "lower_mark_eV": -5.2, "upper_mark_eV": -2.3}}, "shares_within_0.3_eV_of_the_valence_band_top_percent": {"U 5f": 99}, "shares_within_0.3_eV_of_the_conduction_band_bottom_percent": {"Pa 5f": 54, "U 5f": 41, "O 2p": 2, "Pa 6d": 1, "the rest": 1}, "shares_of_the_highest_filled_state_percent": {"U 5f": 99}, "shares_of_the_lowest_empty_state_percent": {"U 5f": 49, "Pa 5f": 45, "O 2p": 2, "the rest": 5}, "other_spins_edge_below_the_valence_band_top_eV": 1.86, "other_spins_edge_above_the_conduction_band_bottom_eV": 0.1, "top_and_bottom_have_opposite_spins": false}, "ground_state": {"method": "r²SCAN", "program": "our DFT code", "energy_above_hull_meV_per_atom": 22, "magnetic_order": "ferromagnetic", "kind_of_order_is_decided_in_this_method": false}, "notes_on_the_results": {"notes": ["The remaining notes are on the crystal's structure and ground state.", "The magnetic order is undecided, since the lowest states are too close to rank with confidence.", "The gap depends on the order: in r²SCAN and on the same k-points, another state, with opposed spins and no net moment, has a gap that is 0.09 eV wider."]}, "run_times": {"this_property": ["Our DFT code, r²SCAN single point with density of states (10 atoms, 6×6×6 k-mesh, 13×13×13 k-mesh for the density of states, spin-polarised): 34 s on 16 vCPUs (Intel Xeon)."]}}